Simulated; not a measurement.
{"fragment": "TiBr4", "formula": "TiBr4", "covered_by": "Al*, 24 in the cell, or 17.1 a nm²", "face": "Al₃Ti(110)", "about": "Part of a network of reactions for the thermal atomic layer deposition of Al3Ti on itself. The slab was cut from the crystal at rev-vdW-DF2's lattice (a = 3.833, c = 8.610 Å), and is 8.1 Å thick, with its lowest 57% of atoms held and Al outermost. In rev-vdW-DF2 it had the lowest surface energy of 23 endings of 9 low-index faces that aren't polar, each in its smallest cell, at chemical potentials midway between those of the film's equilibria with its two neighbouring solids. In rev-vdW-DF2's tests of this slab with Cl, CO and an adatom, a finer k-mesh than the energies' moved an energy of adsorption by up to 0.03 eV (1.9%), a wider cell (where the site was the same) by 0.007 eV (0.5%), and more held layers by 0.07 eV (4.5%), where the percentages are of those energies' mean size.", "method": "Plane-wave PAW DFT in our DFT code. rev-vdW-DF2 made the structures and vibrations, from starts that learned potentials proposed, and r²SCAN+rVV10, optB88-vdW and RPBE are single points on those structures. optB88-vdW is close kin to rev-vdW-DF2, so their agreement shows little. RPBE has no dispersion, so it binds large fragments too weakly, to the slab and to each other. A star marks what is adsorbed. Energies are electronic, with no zero-point energy unless they say so. PET-MAD ran with D3 dispersion. The slab is Al66Ti18, with its lowest 48 atoms held, in a cell of 1.40 nm² by 30 Å, with a dipole correction. Its k-mesh is 2×2 shifted for structures and 3×3 shifted for energies, which are extrapolated from a Gaussian smearing of 0.2 eV. Each energy had a search for lower electronic states. rev-vdW-DF2's also tested for a magnet, and the other methods have spin only where it found one. In a bond or a structure the slab's atoms are marked (s) and the layer's (l), and z is from the slab's highest atom under the layer alone. Atoms count as bonded within 1.22 times the sum of their covalent radii plus 0.1 Å, and hollows of different stacking aren't told apart. Wavenumbers are with the slab held still, so by the reduced mass the stretch of a bond to one of its atoms is too low, by up to about half where that atom is much the lighter. The layer is held still too, so the stretch of a heavy atom's bond to one of its light atoms can be several times too low. The layer serves as the surface. Its atoms stay near their places in the lowest arrangement found in which all touch the slab, and none of the slab's moves by over about 1.8 Å. Each energy is taken against that layer alone. Whatever the equation names is added to the whole layer. Whether such a layer would form, or last at a process's temperature, isn't tested here.", "the_layer_alone_in_rev-vdW-DF2": {"copies_by_their_bonds": {"Al to 1 Al": 12, "Al to 5 Al": 6, "Al to 4 Al and 1 Ti": 6}, "contacts_of_bonding_length_between_copies": {"Al–Al": 72}}, "known_errors": ["Against 9 binding energies of H, O and small molecules on Ru, Rh and Ir, derived from measurements, the mean absolute error was 0.33 eV (29% of the mean size) in rev-vdW-DF2, 0.49 (43%) in r²SCAN+rVV10, 0.33 (29%) in optB88-vdW and 0.29 (25%) in RPBE. In rev-vdW-DF2, all of them were too strong. RPBE's error is mostly that of NH₃ and two alkanes, which it binds too weakly or not at all. In rev-vdW-DF2, 7 differences between them of over 0.2 eV (0.61 on average) were 25% off, and 100% had the right sign. So rev-vdW-DF2 missed our pass mark (0.2 eV and 25%, with differences under 50% off and 85% right in sign). Trends between faces are barely tested. No measured case had a halogen, a precursor or a large ligand, or was on Mo or a compound.", "In all 26 whole reactions that were checked against tabulated enthalpies (of metal halides, carbonyls and RuO₄), all four methods put the way from the gaseous precursor to the film too far uphill, by a mean 1.6 to 1.9 eV a molecule (47% to 57% of the mean size). Their spread doesn't show this error, and how it's shared among the steps is unknown.", "That check is of clean faces. Among spectators only two values were checked, water's binding among O on Ru and CO's barrier to burning among O on Rh (with 0.44 of a layer, against the measured 0.5), and the mean absolute error was 0.18 eV (20% of the mean size) in rev-vdW-DF2, 0.33 (37%) in r²SCAN+rVV10, 0.18 (21%) in optB88-vdW and 0.27 (30%) in RPBE. These are too few for a pass.", "A lower arrangement may exist. A fragment that is no step's reactant has seldom had such a start.", "Of 161 random states and tops on covered faces, a search twice as long from another seed found one lower by over 0.1 eV for 29 (18%), by 1.12 eV at most, and only a higher one for 25. It found one for 1 of the 2 that had none.", "In 14 random cases with no spin in the narrower cells, VASP's r²SCAN+rVV10 gave the saddles' heights over their two ends within 0.008 eV of this program's on average (1.0% of their mean size), and 0.04 eV at worst."], "search": "The learned potential PET-MAD relaxed 112 starts, and then 96 changes to the lowest. The starts brought the free molecule down onto the layer, so a lower form may lie behind a barrier. Another learned potential relaxed the lowest again, with more starts. DFT relaxed 5 of the proposed structures.", "reaction": "TiBr4(g) → TiBr4*", "its_energy_eV": {"covered": {"rev-vdW-DF2": -0.68, "r²SCAN+rVV10": -0.67, "optB88-vdW": -0.8, "RPBE": 0.13, "range": "0.93 eV, 163% of their mean size (0.13 eV without RPBE)", "signs": "differ, but only by RPBE's"}, "clean": {"rev-vdW-DF2": -2.3, "r²SCAN+rVV10": -2.47, "optB88-vdW": -2.31, "RPBE": -1.0}}, "rise_from_the_clean_face_eV": {"rev-vdW-DF2": 1.62, "r²SCAN+rVV10": 1.8, "optB88-vdW": 1.51, "RPBE": 1.13, "range": "0.67 eV, 44% of their mean size (0.29 eV without RPBE)", "signs": "agree"}, "in_rev-vdW-DF2": {"bonded": "Br to 1 Al (×2)", "bonded_on_the_clean_face": "Ti to 4 Al and 1 Ti; Br to 1 Al (×4)", "bonds_to_the_slab_Å": {"Br2–Al(l)": [2.96], "Br3–Al(l)": [2.98]}, "own_bonds_Å": {"Ti1–Br2": 2.4, "Ti1–Br3": 2.4, "Ti1–Br4": 2.35, "Ti1–Br5": 2.38}, "bader_charge_e": -0.57, "bader_charges_e": {"Ti1": 1.65, "Br2": -0.58, "Br3": -0.58, "Br4": -0.5, "Br5": -0.56}, "work_function_eV": {"the_layer_alone": 4.32, "with_it": 4.69}, "moment_of_the_cell_μB": 0.42, "wavenumbers_cm-1": "7 15 17 27 27 32 58 59 75 78 78 175 315 316 370", "structure_Å": "Ti1 0.00 0.00 6.66; Br2 -1.13 -1.95 5.82; Br3 -1.16 1.94 5.84; Br4 0.25 -0.01 8.99; Br5 2.08 0.01 5.49; Al(l) -0.91 -2.11 2.88; Al(l) -0.91 2.18 2.88"}, "notes": ["TiBr4* is bound differently on the clean face (Ti to 4 Al and 1 Ti; Br to 1 Al (×4)), so the two faces' values are of unlike states."], "doubts": ["Some of these results are doubtful; see the notes after them."], "notes_on_the_results": {"doubts": ["TiBr4* on the clean face has a moment in r²SCAN+rVV10 that differs from rev-vdW-DF2's by over 2 μB, so that energy may include the slab's own magnetism.", "TiBr4* on the clean face had the program's warning on its electronic state: unconfirmed state."]}, "run_times": ["a search for a fragment's layers with the learned potential PET-MAD (114 atoms): 1,811 s on 16 vCPUs (AMD EPYC).", "anneals by molecular dynamics, and relaxations with a learned potential, and not DFT (108 atoms): 63 s on one shared H100.", "relaxations with a learned potential, and not DFT, 2 runs (108 to 113 atoms): 2 to 44 s each on one shared H100.", "rev-vdW-DF2 relaxation of a slab in our DFT code, 8 runs (108 to 113 atoms): 74 to 708 s each on 16 vCPUs (AMD EPYC, Intel Xeon).", "rev-vdW-DF2 single point on a slab in our DFT code, with a search for lower electronic states, 3 runs (108 atoms): 25 to 234 s each on 16 vCPUs (AMD EPYC).", "a search for a fragment's poses with the learned potential PET-MAD (113 atoms): 417 s on 16 vCPUs (AMD EPYC).", "r²SCAN+rVV10 single point on a slab in our DFT code, with a search for lower electronic states (108 atoms): 122 s on 16 vCPUs (AMD EPYC).", "optB88-vdW single point on a slab in our DFT code, with a search for lower electronic states (108 atoms): 81 s on 16 vCPUs (Intel Xeon).", "RPBE single point on a slab in our DFT code, with a search for lower electronic states (108 atoms): 51 s on 16 vCPUs (Intel Xeon).", "rev-vdW-DF2 single point on a slab in our DFT code, with a search for lower electronic states, 2 runs (113 atoms): 118 to 371 s each on 32 vCPUs (AMD EPYC, Intel Xeon).", "rev-vdW-DF2 force constants of an adsorbate by finite differences in our DFT code (113 atoms): 763 s on 16 vCPUs (AMD EPYC).", "r²SCAN+rVV10 single point on a slab in our DFT code, with a search for lower electronic states (113 atoms): 480 s on 32 vCPUs (AMD EPYC).", "optB88-vdW single point on a slab in our DFT code, with a search for lower electronic states (113 atoms): 134 s on 32 vCPUs (AMD EPYC).", "RPBE single point on a slab in our DFT code, with a search for lower electronic states (113 atoms): 99 s on 32 vCPUs (AMD EPYC)."]}